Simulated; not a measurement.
{"step": "Ni(iPr-dad)2* → Ni(iPr-dad)* + iPr-dad*", "covered_by": "iPr-dad*, 1 in the cell, or 0.6 a nm²", "abbreviations": {"iPr-dad": "1,4-diisopropyl-1,4-diazabutadiene, C8H16N2"}, "face": "NiSi(111)", "about": "Part of a network of reactions for the thermal atomic layer deposition of NiSi on itself. The slab was cut from the crystal at rev-vdW-DF2's lattice (a = 5.156, b = 3.364, c = 5.600 Å), and is 8.2 Å thick, with its lowest 57% of atoms held and Ni and Si outermost. In rev-vdW-DF2 it had the lowest surface energy, by only 1 to 3%, of 39 endings of 9 low-index faces that aren't polar, each in its smallest cell, at chemical potentials midway between those of the film's equilibria with its two neighbouring solids. In rev-vdW-DF2's tests of this slab with Cl, CO and an adatom, a finer k-mesh than the energies' moved an energy of adsorption by up to 0.01 eV (0.8%), a wider cell (where the site was the same) by 0.009 eV (0.7%), and more held layers by 0.03 eV (2.3%), where the percentages are of those energies' mean size.", "method": "Plane-wave PAW DFT in our DFT code. rev-vdW-DF2 made the structures and vibrations, from starts that learned potentials proposed, and r²SCAN+rVV10, optB88-vdW and RPBE are single points on those structures. optB88-vdW is close kin to rev-vdW-DF2, so their agreement shows little. RPBE has no dispersion, so it binds large fragments too weakly, to the slab and to each other. A star marks what is adsorbed. Energies are electronic, with no zero-point energy unless they say so. PET-MAD ran with D3 dispersion. The slab is Ni56Si64, with its lowest 68 atoms held, in a cell of 1.54 nm² by 30 Å, with a dipole correction. Its k-mesh is 2×2 shifted for structures and 3×3 shifted for energies, which are extrapolated from a Gaussian smearing of 0.2 eV. Each energy had a search for lower electronic states. rev-vdW-DF2's also tested for a magnet, and the other methods have spin only where it found one. In a bond or a structure the slab's atoms are marked (s) and the layer's (l), and z is from the slab's highest atom under the layer alone. Atoms count as bonded within 1.22 times the sum of their covalent radii plus 0.1 Å, and hollows of different stacking aren't told apart. Wavenumbers are with the slab held still, so by the reduced mass the stretch of a bond to one of its atoms is too low, by up to about half where that atom is much the lighter. The layer is held still too, so the stretch of a heavy atom's bond to one of its light atoms can be several times too low. The layer's copies are spectators, and whatever the equation names is added to them. Every structure has that same count, which stay whole on the slab but are arranged anew, and its energy is taken against the layer alone, as its own search arranged it, which needn't be the lowest way. What is added can squeeze the spectators into the rest of a small cell, which can cost more than on a wide face at this coverage. Only a metal atom that is added, bare or in a complex, may bond to spectators, and not if one of its ligands is their like. Any other bond to one counts as another species, and so as another step. Whether such a layer would form, or last at a process's temperature, isn't tested here. Each reactant and product is at its lowest found, in a cell of its own with the whole layer. But Ni(iPr-dad)2* was sought by landing the free molecule, so a lower form may lie behind a barrier. A path may pass through such a form, and the values still count from the given one.", "the_layer_alone_in_rev-vdW-DF2": {"copies_by_their_bonds": {"C to 1 Si; N to 1 Si (×2)": 1}}, "search": "The learned potential PET-MAD began 64 scans, tried tops in 96 further arrangements of the spectators, and refined the lowest. DFT tried 1 of its lowest paths, and a lower one may exist. Moves between sites, of the spectators too, are taken to be faster than the step.", "known_errors": ["Against 15 barriers of small molecules on Ru, Rh, Ir and NiAl, derived from measurements (three are those of functionals that match molecular beams, one of them RPBE), the mean absolute error was 0.41 eV (46% of the mean size) in rev-vdW-DF2, 0.50 (55%) in r²SCAN+rVV10, 0.35 (39%) in optB88-vdW and 0.16 (18%) in RPBE. On average rev-vdW-DF2 put the 7 from the gas 0.56 eV (77%) too low, the 5 splittings on the surface 0.29 eV (31%) too low and the 3 recombinations 0.28 eV (22%) too high. In rev-vdW-DF2, 29 differences between them of over 0.2 eV (0.87 on average) were 58% off, and 86% had the right sign. So rev-vdW-DF2 missed our pass mark (0.2 eV and 25%, with differences under 50% off and 85% right in sign). RPBE met it. Trends between faces are barely tested. No measured case had a halogen, a precursor or a large ligand, or was on Mo or a silicide.", "In all 26 whole reactions that were checked against tabulated enthalpies (of metal halides, carbonyls and RuO₄), all four methods put the way from the gaseous precursor to the film too far uphill, by a mean 1.6 to 1.9 eV a molecule (47% to 57% of the mean size). Their spread doesn't show this error, and how it's shared among the steps is unknown.", "That check is of clean faces. Among spectators only two values were checked, water's binding among O on Ru and CO's barrier to burning among O on Rh (with 0.44 of a layer, against the measured 0.5), and the mean absolute error was 0.18 eV (20% of the mean size) in rev-vdW-DF2, 0.33 (37%) in r²SCAN+rVV10, 0.18 (21%) in optB88-vdW and 0.27 (30%) in RPBE. These are too few for a pass.", "A lower arrangement may exist. A fragment that is no step's reactant has seldom had such a start.", "Of 161 random states and tops on covered faces, a search twice as long from another seed found one lower by over 0.1 eV for 29 (18%), by 1.12 eV at most, and only a higher one for 25. It found one for 1 of the 2 that had none.", "In 14 random cases with no spin in the narrower cells, VASP's r²SCAN+rVV10 gave the saddles' heights over their two ends within 0.008 eV of this program's on average (1.0% of their mean size), and 0.04 eV at worst."], "outcome": "The top is a saddle that was converged on DFT's forces, with a negative curvature along its mode. DFT relaxations from its two sides gave the structures before and after it. Those could stop at 0.05 eV/Å, so either may be a shelf and no true minimum. It's the highest point of a path of several stages, not all of which DFT followed.", "top_above_the_reactants_eV": {"covered": {"rev-vdW-DF2": 0.5, "r²SCAN+rVV10": 0.79, "optB88-vdW": 0.56, "RPBE": 0.7, "range": "0.29 eV, 45% of their mean size (0.29 eV without RPBE)"}}, "top_above_the_free_molecule_eV": {"covered": {"rev-vdW-DF2": -0.61, "r²SCAN+rVV10": -0.82, "optB88-vdW": -0.87, "RPBE": 2.77, "range": "3.64 eV, 287% of their mean size (0.26 eV without RPBE)", "signs": "differ, but only by RPBE's"}, "clean": {"rev-vdW-DF2": -1.93, "r²SCAN+rVV10": -2.17, "optB88-vdW": -2.13, "RPBE": 0.63}}, "rise_of_the_top_from_the_clean_face_eV": {"rev-vdW-DF2": 1.31, "r²SCAN+rVV10": 1.36, "optB88-vdW": 1.26, "RPBE": 2.14, "range": "0.88 eV, 58% of their mean size (0.10 eV without RPBE)", "signs": "agree"}, "rates": {"about": "By transition-state theory, at kT/h over the highest in free energy of the top and the two sides, with no tunnelling, diffusion or count of equivalent paths. Where two fragments meet, a constant is per site, and is to be multiplied by both coverages. The adsorbate's atoms vibrate harmonically on a rigid slab, with imaginary modes and those under 50 cm⁻¹ raised to that, which understates the entropy of what is loosely bound. They leave out the layer's own vibrations and the entropy of its arrangements. The products apart have no energy here, so no rise to them is counted.", "°C": [200, 300, 400], "forward": {"rev-vdW-DF2_zero_point_change_to_the_top_eV": -0.06, "rev-vdW-DF2_prefactor_over_the_top_at_300_°C_per_s": "1.3e+13", "log10_rate_constant_per_s": {"rev-vdW-DF2": [8.3, 9.2, 9.8], "r²SCAN+rVV10": [5.3, 6.7, 7.7], "optB88-vdW": [7.7, 8.7, 9.4], "RPBE": [6.2, 7.4, 8.3], "range": [3.0, 2.5, 2.1], "range_without_RPBE": [3.0, 2.5, 2.1]}}, "from_the_gas": {"about": "Of an ideal gas that is trapped at every collision, and then either leaves or takes this step, on 15 sites a nm². It assumes a free way to where the path begins, which may be a ready hole in the layer, so the real chance may be orders of magnitude lower.", "collisions_per_site_and_s_at_10_Pa": [4400.0, 4000.0, 3700.0], "log10_chance_per_collision_if_the_way_in_is_free": {"rev-vdW-DF2": [-1.4, -2.4, -3.1], "r²SCAN+rVV10": [-0.1, -0.7, -1.5], "optB88-vdW": [0.0, -0.3, -1.1], "RPBE": [-37.4, -32.1, -28.4], "range": [37.4, 31.8, 27.3], "range_without_RPBE": [1.4, 2.1, 2.0]}}}, "in_rev-vdW-DF2": {"apart": {"Ni(iPr-dad)2*": "C to 1 Si; N to 1 Si"}, "along_the_path": {"before": {"eV_against_the_top_on_the_structures_mesh": -0.48, "parting_Ni1–N43_Å": 1.91, "bonded": "Ni to 1 Si; N to 1 Si (×2); C to 1 Si"}, "top": {"eV_against_the_top_on_the_structures_mesh": 0.0, "parting_Ni1–N43_Å": 2.13, "bonded": "Ni to 1 Ni and 2 Si; N to 1 Si (×2); C to 1 Si"}, "after": {"eV_against_the_top_on_the_structures_mesh": -0.32, "parting_Ni1–N43_Å": 2.99, "bonded": "Ni to 1 Ni and 2 Si; N to 1 Si (×2); C to 1 Si"}}, "at_the_top": {"bonds_to_the_slab_Å": {"Ni1–Si(s)": [2.33, 2.64], "Ni1–Ni(s)": [2.42], "N38–Si(s)": [1.93], "C41–Si(s)": [2.01], "N43–Si(s)": [1.83]}, "own_bonds_Å": {"C2–C6": 1.53, "C6–C8": 1.53, "C6–N12": 1.47, "N12–C13": 1.29, "C13–C15": 1.44, "Ni1–N17": 1.89, "C15–N17": 1.32, "N17–C18": 1.5, "C18–C20": 1.52, "C18–C24": 1.53, "C28–C32": 1.53, "C32–C34": 1.52, "C32–N38": 1.5, "N38–C39": 1.3, "C39–C41": 1.47, "Ni1–N43": 2.13, "C41–N43": 1.51, "N43–C44": 1.51, "C44–C46": 1.53, "C44–C50": 1.53}, "bader_charge_e": -1.51, "bader_charges_e": {"Ni1": 0.33, "C2": 0.03, "C6": 0.35, "C8": 0.02, "N12": -1.06, "C13": 0.6, "C15": 0.51, "N17": -1.06, "C18": 0.3, "C20": 0.02, "C24": 0.01, "C28": 0.01, "C32": 0.31, "C34": 0.01, "N38": -1.35, "C39": 0.61, "C41": -0.23, "N43": -1.26, "C44": 0.3, "C46": 0.0, "C50": 0.01}, "work_function_eV": {"the_layer_alone": 3.88, "with_it": 3.04}, "wavenumbers_cm-1": "56i 50 55 60 60 75 77 87 91 94 104 118 122 137 141 145 153 158 172 188 195 207 216 218 225 232 239 248 251 254 260 273 295 302 321 327 339 341 375 391 400 428 431 447 473 474 498 524 531 569 590 655 715 784 791 820 825 842 854 878 885 892 897 898 903 907 918 925 926 928 935 936 961 1019 1022 1085 1094 1097 1102 1108 1117 1121 1129 1137 1141 1143 1160 1169 1275 1282 1288 1291 1298 1304 1313 1315 1322 1336 1338 1340 1341 1354 1355 1356 1360 1370 1394 1399 1408 1410 1419 1421 1421 1425 1425 1431 1433 1434 1437 1442 1443 1450 1455 1460 1481 1514 1574 2793 2869 2890 2914 2918 2922 2923 2925 2934 2939 2940 2944 2947 2977 2979 2987 2991 2991 2993 2998 3003 3007 3007 3009 3012 3023 3024 3029 3035 3036 3040 3049", "to_the_nearest_spectators_Å": ["H35–H(l) 2.16"], "structure_Å": "Ni1 0.00 0.00 1.75; C2 -3.27 0.99 6.52; H3 -3.82 1.67 7.20; H4 -2.91 0.14 7.11; H5 -3.97 0.61 5.77; C6 -2.09 1.73 5.86; H7 -2.51 2.60 5.32; C8 -1.13 2.28 6.92; H9 -0.75 1.48 7.58; H10 -1.64 3.02 7.56; H11 -0.26 2.77 6.45; N12 -1.45 0.89 4.84; C13 -0.74 -0.10 5.27; H14 -0.63 -0.29 6.36; C15 -0.05 -1.10 4.50; H16 0.31 -1.92 5.14; N17 0.19 -1.18 3.21; C18 0.89 -2.46 2.85; H19 0.91 -2.49 1.74; C20 2.33 -2.45 3.34; H21 2.86 -1.56 2.96; H22 2.85 -3.34 2.96; H23 2.40 -2.46 4.44; C24 0.11 -3.70 3.30; H25 0.57 -4.60 2.84; H26 0.12 -3.84 4.39; H27 -0.93 -3.65 2.95; C28 -3.54 -1.22 2.94; H29 -3.69 -1.86 2.05; H30 -2.46 -1.16 3.14; H31 -4.04 -1.69 3.80; C32 -4.13 0.17 2.72; H33 -3.99 0.72 3.67; C34 -5.63 0.16 2.43; H35 -6.02 1.16 2.23; H36 -5.89 -0.47 1.57; H37 -6.15 -0.26 3.31; N38 -3.31 0.94 1.73; C39 -2.67 1.95 2.26; H40 -2.92 2.21 3.29; C41 -1.64 2.76 1.58; H42 -1.57 3.71 2.12; N43 -0.28 2.11 1.63; C44 0.74 2.88 2.44; H45 1.23 3.59 1.74; C46 1.81 1.95 3.00; H47 2.63 2.56 3.42; H48 2.24 1.30 2.22; H49 1.40 1.32 3.81; C50 0.14 3.70 3.59; H51 -0.56 3.08 4.17; H52 0.96 4.00 4.27; H53 -0.36 4.62 3.27; Si(s) 1.29 -0.78 -0.41; Ni(s) -1.08 -0.58 -0.33; Si(s) 0.20 1.50 -0.03; Si(s) -3.06 0.47 -0.12; Si(s) -2.30 3.33 -0.22; H(l) -5.54 3.25 2.06"}}, "notes": ["The two faces' tops are bound in unlike ways, so their difference includes a change of path.", "In RPBE the reactant lies above the free molecule at this structure, so barriers and rates from that state mean little there."], "doubts": ["The barrier to getting through the layer from the gas has no estimate here, and may be what limits this step."], "run_times": ["a search for a fragment's layers with the learned potential PET-MAD (276 atoms): 7,691 s on 16 vCPUs (AMD EPYC).", "anneals by molecular dynamics, and relaxations with a learned potential, and not DFT (146 atoms): 81 s on one shared H100.", "relaxations with a learned potential, and not DFT (146 atoms): 2 s on one shared H100.", "rev-vdW-DF2 relaxation of a slab in our DFT code, 5 runs (146 atoms): 213 to 655 s each on 16 vCPUs (AMD EPYC, Intel Xeon).", "rev-vdW-DF2 single point on a slab in our DFT code, with a search for lower electronic states, 3 runs (146 atoms): 63 to 1,226 s each on 16 vCPUs (AMD EPYC).", "a search for a fragment's poses with the learned potential PET-MAD (173 atoms): 2,710 s on 16 vCPUs (Intel Xeon).", "a search for a step's saddles with the learned potential PET-MAD, 2 runs (173 to 199 atoms): 7,038 to 13,771 s each on 16 vCPUs (AMD EPYC).", "a search for a fragment's poses among spectators with the learned potential PET-MAD (199 atoms): 1,511 s on 16 vCPUs (Intel Xeon).", "rev-vdW-DF2 search for a saddle and its ends in our DFT code, with the learned potential PET-MAD choosing the steps (199 atoms): 8,607 s on 16 vCPUs (Intel Xeon).", "r²SCAN+rVV10 single point on a slab in our DFT code, with a search for lower electronic states, 2 runs (146 to 199 atoms): 383 to 459 s each on 16 vCPUs (AMD EPYC).", "optB88-vdW single point on a slab in our DFT code, with a search for lower electronic states, 2 runs (146 to 199 atoms): 124 to 381 s each on 16 vCPUs (AMD EPYC, Intel Xeon).", "RPBE single point on a slab in our DFT code, with a search for lower electronic states, 2 runs (146 to 199 atoms): 266 to 277 s each on 16 vCPUs (Intel Xeon).", "rev-vdW-DF2 single point on a slab in our DFT code, with a search for lower electronic states (199 atoms): 370 s on 32 vCPUs (AMD EPYC).", "a run of our DFT code that needed more memory, 9 runs (199 atoms): 271 to 1,115 s each on 16 vCPUs (AMD EPYC, Intel Xeon).", "rev-vdW-DF2 force constants of an adsorbate by finite differences in our DFT code, 9 runs (199 atoms): 935 to 2,440 s each on 32 vCPUs (AMD EPYC, Intel Xeon)."]}